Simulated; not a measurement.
{"material": "ZrCd", "space_group": "P4/nmm (129)", "method": "Plane-wave PAW DFT in our DFT code, on a perfect, fully ordered crystal, which may really be disordered, or stable only at another pressure or temperature. The main method, r²SCAN, relaxed it at 0 K within its space group, and searched its primitive cell for a lower electronic or magnetic state. Its Fermi surface is in r²SCAN, PBEsol, LAK (the meta-GGA of Lebeda, Aschebrock and Kümmel), HSE06 and r²SCAN with spin–orbit coupling, all from that structure and any moments, with no further search. Spin–orbit coupling is left out unless it's named. The interpolated bands were cut into sheets at a row of energies, for a thermal mean at 295 K, and Chambers's formula was summed over the electrons' semiclassical orbits on them, without magnetic breakdown. Except in any section on phonons, the scattering isn't calculated. Every state is assumed to have either the same mean free path λ or the same relaxation time, whose size then cancels from the weak-field Hall coefficient.", "definitions": "The Hall tensor R is that of E = (R B) × J, and is negative for electrons. Its mean is a third of its trace. The Hall density is 1/|eR|, from that mean, and counts the carriers only for a single round pocket. ρλ is the resistivity times an equal path, and its mean is that of the mean conductivity. The Hall mobility is the size of the mean R over the mean resistivity, so in an anisotropic metal it mixes directions. It's left out where the anisotropy is extreme, or puts it above the mobility for every choice of axes. The ballistic conductance is per area of the named plane. x lies along a, y in the plane of a and b, and z at right angles to both.", "tests": "Our tests, as shares of a Hall tensor's largest component (or of 0.5e-10 m³/C, if that is more), for assumed scattering: in the main method, finer meshes and sheets moved about 4,000 metals' tensors at 0 K by a median 0.3%, about one in 100 by over 10%, and the worst by 56%. Our own sum over the triangles stands in for the orbits where the usual sheets failed, where ρλ differs over tenfold between directions, or where the tensors at 0 and 295 K lie very far apart. In PBEsol, VASP with BoltzTraP2 repeated 131 cells of up to 8 atoms within a median 2.5% for equal paths and 5% for equal times, though a tenth were over about 20% off, and the worst 73%. The finer settings moved the mean transverse magnetoresistance at 100 T nm by a median 0.3% of itself and up to 20%, where it's over 0.001%. HSE06's k-mesh is twice as coarse as the others', and neither it nor the phonons' meshes were tested.", "lab_check": "Our Hall coefficients missed their lab check, which was fixed beforehand for equal paths. In 15 nonmagnetic compounds at room temperature, two of them silicides and none an aluminide, the main method's differed from the measured ones by a median 59%, with one sign wrong, and 5 of 14 elements' signs were wrong too. For equal times the compounds' differed by 57%, with no sign wrong. With the phonons' own scattering they differed by 39%, with no sign wrong, in the 14 that gave a value. Most of the measurements are of films or were read off figures, and three doubtful ones were left out. Other studies of three of our worst misses, which we looked for only afterwards, differ from those used by up to tenfold and lie nearer to ours, so these figures may overstate our errors up to twofold.", "doubts": ["Some of these results are doubtful; see the notes after them."], "with_the_phonons'_scattering": {"method": "The linearised Boltzmann equation was solved at 295 K, at each functional's own 0 K lattice and without spin–orbit coupling, with harmonic phonons and their couplings from density-functional perturbation theory. It leaves out thermal expansion, anharmonicity, defects and all other scattering. The mean free path is ρλ over the resistivity, averaged over three axes.", "by_method": {"r²SCAN": {"Hall_coefficient_1e-10_m3_C": {"field along a": 9.05, "field along c": 1.59, "mean": 6.57}, "resistivity_uohm_cm": {"along a": 26.0, "along c": 39.0, "mean": 29.2}, "mean_free_path_nm": 4.73, "Hall_mobility_cm2_V_s": 22.0, "cell_lengths_A": [3.142, 3.142, 8.847]}, "PBEsol": {"Hall_coefficient_1e-10_m3_C": {"field along a": 5.63, "field along c": 0.985, "mean": 4.08}, "resistivity_uohm_cm": {"along a": 23.0, "along c": 29.8, "mean": 24.9}, "mean_free_path_nm": 5.08, "Hall_mobility_cm2_V_s": 16.0, "cell_lengths_A": [3.075, 3.075, 8.9]}, "RPBE": {"Hall_coefficient_1e-10_m3_C": {"field along a": 4.89, "field along c": 1.02, "mean": 3.6}, "resistivity_uohm_cm": {"along a": 26.4, "along c": 34.0, "mean": 28.5}, "mean_free_path_nm": 4.67, "Hall_mobility_cm2_V_s": 13.0, "cell_lengths_A": [3.149, 3.149, 9.264]}}, "the_resistivity's_lab_check": "This method missed its lab check. At room temperature the main method differed from the measured phonon-limited resistivities of 10 compounds by a factor of 1.6 on average (7 too low). Studies of one compound can differ by 70%. It differed from 16 less certain values, most of which include defects' resistance, by a factor of 1.9 on average (15 too low)."}, "Hall_coefficient_at_295_K_for_assumed_scattering_1e-10_m3_C": {"r²SCAN": {"equal_mean_free_paths": {"field along a": 4.01, "field along c": -0.188, "mean": 2.61}, "equal_relaxation_times": {"field along a": 5.92, "field along c": 0.298, "mean": 4.05}}, "PBEsol": {"equal_mean_free_paths": {"field along a": 3.69, "field along c": 0.135, "mean": 2.5}, "equal_relaxation_times": {"field along a": 5.61, "field along c": 0.5, "mean": 3.9}}, "LAK": {"equal_mean_free_paths": {"field along a": 4.29, "field along c": -0.58, "mean": 2.67}, "equal_relaxation_times": {"field along a": 6.64, "field along c": 0.107, "mean": 4.46}}, "HSE06": {"equal_mean_free_paths": {"field along a": 4.48, "field along c": -1.03, "mean": 2.64}, "equal_relaxation_times": {"field along a": 7.05, "field along c": -0.1, "mean": 4.66}}, "r²SCAN with spin–orbit coupling": {"equal_mean_free_paths": {"field along a": 4.03, "field along c": -0.189, "mean": 2.63}, "equal_relaxation_times": {"field along a": 5.86, "field along c": 0.236, "mean": 3.99}}}, "its_mean_for_equal_paths": {"sign": "All 5 methods with a value have it positive, though they share that assumption.", "range_across_methods_1e-10_m3_C": 0.17, "as_percent_of_their_mean_size": 6.5}, "from_that_mean": {"r²SCAN": {"sign": "as of holes", "Hall_density_1e22_per_cm3": 2.39, "Hall_density_per_atom": 0.522, "Hall_mobility_for_each_nm_of_path_cm2_V_s": 1.96}, "PBEsol": {"sign": "as of holes", "Hall_density_1e22_per_cm3": 2.49, "Hall_density_per_atom": 0.544, "Hall_mobility_for_each_nm_of_path_cm2_V_s": 1.9}, "LAK": {"sign": "as of holes", "Hall_density_1e22_per_cm3": 2.34, "Hall_density_per_atom": 0.511, "Hall_mobility_for_each_nm_of_path_cm2_V_s": 1.98}, "HSE06": {"sign": "as of holes", "Hall_density_1e22_per_cm3": 2.36, "Hall_density_per_atom": 0.516, "Hall_mobility_for_each_nm_of_path_cm2_V_s": 1.94}, "r²SCAN with spin–orbit coupling": {"sign": "as of holes", "Hall_density_1e22_per_cm3": 2.38, "Hall_density_per_atom": 0.519, "Hall_mobility_for_each_nm_of_path_cm2_V_s": 1.97}}, "by_band_in_r²SCAN_for_equal_paths": {"about": "The bands near the Fermi level, upwards in energy, but for those with next to no part. Two that a screw axis sticks together on a face of the zone count as one.", "bands": [{"percent_of_the_conductivity": 56.1, "part_of_the_mean_Hall_coefficient_1e-10_m3_C": 4.15}, {"percent_of_the_conductivity": 43.9, "part_of_the_mean_Hall_coefficient_1e-10_m3_C": -1.53}]}, "magnetoresistance": {"about": "The rise of the resistivity in a field, in % and to no finer than 0.001, for equal paths. It depends only on the field times the path. A mean is over fields and currents along x, y and z. These values have no lab check.", "transverse_mean": {"r²SCAN": {"100 T nm": 1.2, "1000 T nm": 45.0}, "PBEsol": {"100 T nm": 1.2, "1000 T nm": 46.0}, "LAK": {"100 T nm": 1.2, "1000 T nm": 45.0}, "HSE06": {"100 T nm": 1.2, "1000 T nm": 45.0}, "r²SCAN with spin–orbit coupling": {"100 T nm": 1.2, "1000 T nm": 45.0}}, "longitudinal_mean": {"r²SCAN": {"100 T nm": 0.66, "1000 T nm": 18.0}, "PBEsol": {"100 T nm": 0.66, "1000 T nm": 20.0}, "LAK": {"100 T nm": 0.69, "1000 T nm": 17.0}, "HSE06": {"100 T nm": 0.74, "1000 T nm": 17.0}, "r²SCAN with spin–orbit coupling": {"100 T nm": 0.65, "1000 T nm": 17.0}}, "in_r²SCAN_at_100_T_nm": {"field along x": {"current along x": 0.48, "current along y": 0.59, "current along z": 1.7}, "field along y": {"current along x": 0.59, "current along y": 0.48, "current along z": 1.7}, "field along z": {"current along x": 1.2, "current along y": 1.2, "current along z": 1.0}}}, "Fermi_surface": {"r²SCAN": {"rho_lambda_1e-16_ohm_m2": {"along a": 11.1, "along c": 21.9, "mean": 13.3}, "mean_speed_1e5_m_s": 5.71, "ballistic_conductance_1e15_S_m2": {"(001)": 0.364, "(100)": 0.595, "(110)": 0.632, "(101)": 0.586, "(111)": 0.629}}, "PBEsol": {"rho_lambda_1e-16_ohm_m2": {"along a": 11.0, "along c": 21.8, "mean": 13.2}, "mean_speed_1e5_m_s": 5.41, "ballistic_conductance_1e15_S_m2": {"(001)": 0.369, "(100)": 0.607, "(110)": 0.636, "(101)": 0.597, "(111)": 0.633}}, "LAK": {"rho_lambda_1e-16_ohm_m2": {"along a": 11.2, "along c": 22.5, "mean": 13.5}, "mean_speed_1e5_m_s": 5.67, "ballistic_conductance_1e15_S_m2": {"(001)": 0.354, "(100)": 0.584, "(110)": 0.626, "(101)": 0.576, "(111)": 0.622}}, "HSE06": {"rho_lambda_1e-16_ohm_m2": {"along a": 11.2, "along c": 23.5, "mean": 13.6}, "mean_speed_1e5_m_s": 6.21, "ballistic_conductance_1e15_S_m2": {"(001)": 0.341, "(100)": 0.58, "(110)": 0.625, "(101)": 0.571, "(111)": 0.621}}, "r²SCAN with spin–orbit coupling": {"rho_lambda_1e-16_ohm_m2": {"along a": 11.2, "along c": 22.0, "mean": 13.4}, "mean_speed_1e5_m_s": 5.66, "ballistic_conductance_1e15_S_m2": {"(001)": 0.363, "(100)": 0.593, "(110)": 0.63, "(101)": 0.584, "(111)": 0.626}}}, "at_0_K": {"Hall_coefficient_1e-10_m3_C": {"r²SCAN": {"equal_mean_free_paths": {"field along a": 4.01, "field along c": -0.022, "mean": 2.66}, "equal_relaxation_times": {"field along a": 5.86, "field along c": 0.295, "mean": 4.0}}}, "largest_change_of_a_component_with_finer_meshes_and_sheets_in_r²SCAN": {"equal_mean_free_paths": {"1e-10_m3_C": 0.01, "percent_of_the_largest_component": 0.2}, "equal_relaxation_times": {"1e-10_m3_C": 0.025, "percent_of_the_largest_component": 0.4}}}, "copper_calculated_likewise": {"Hall_coefficient_at_295_K_1e-10_m3_C": {"with_the_phonons'_scattering": {"r²SCAN": -0.399, "PBEsol": -0.389, "RPBE": -0.477}, "equal_mean_free_paths": {"r²SCAN": -0.357, "PBEsol": -0.358, "LAK": -0.35, "HSE06": -0.375}, "equal_relaxation_times": {"r²SCAN": -0.452, "PBEsol": -0.453, "LAK": -0.444, "HSE06": -0.472}}, "transverse_magnetoresistance_at_100_T_nm_percent": {"r²SCAN": 0.027, "PBEsol": 0.027, "LAK": 0.027, "HSE06": 0.028}}, "structure_in_r²SCAN": {"conventional_cell": {"lengths_A": [3.1419, 3.1419, 8.8467], "angles_deg": [90.0, 90.0, 90.0]}, "primitive_vectors_A": [[3.1419, 0.0, 0.0], [0.0, 3.1419, 0.0], [0.0, 0.0, 8.8467]], "fractional_sites": [["Zr", 0.5, 0.0, 0.129], ["Zr", 0.0, 0.5, 0.871], ["Cd", 0.5, 0.0, 0.6169], ["Cd", 0.0, 0.5, 0.3831]]}, "notes_on_the_results": {"doubts": ["In HSE06 the program warned of a possible lower state, with a gap or unpaired spins, though true metals can get that warning too. None was searched for.", "For a field along at least one axis, the Hall coefficient's sign depends on the scattering."]}, "run_times": ["r²SCAN relaxation of the crystal, with a search for lower electronic states, in our DFT code (4 atoms): 51 s on 32 vCPUs (AMD EPYC).", "r²SCAN Fermi sheets at 295 K, with their orbits in a magnetic field, in our DFT code (4 atoms): 147 s on 16 vCPUs (AMD EPYC 9755).", "r²SCAN Fermi sheets at 0 K, with their orbits in a magnetic field, in our DFT code, 2 runs (4 atoms): 20 to 40 s each on 16 vCPUs (AMD EPYC 9755).", "PBEsol Fermi sheets at 295 K, with their orbits in a magnetic field, in our DFT code (4 atoms): 121 s on 16 vCPUs (Intel Xeon).", "LAK Fermi sheets at 295 K, with their orbits in a magnetic field, in our DFT code (4 atoms): 61 s on 16 vCPUs (AMD EPYC).", "HSE06 Fermi sheets at 295 K, with their orbits in a magnetic field, in our DFT code (4 atoms): 92 s on 16 vCPUs (AMD EPYC 9755).", "r²SCAN with spin–orbit coupling Fermi sheets at 295 K, with their orbits in a magnetic field, in our DFT code (4 atoms): 94 s on 16 vCPUs (AMD EPYC).", "r²SCAN phonons and their Hall coefficient, in our DFT code (4 atoms): 1,279 s on 32 vCPUs (Intel Xeon).", "PBEsol relaxation of the crystal, with a search for lower electronic states, in our DFT code (4 atoms): 25 s on 32 vCPUs (AMD EPYC).", "PBEsol phonons and their Hall coefficient, in our DFT code (4 atoms): 249 s on 32 vCPUs (AMD EPYC).", "RPBE relaxation of the crystal, with a search for lower electronic states, in our DFT code (4 atoms): 26 s on 32 vCPUs (AMD EPYC).", "RPBE phonons and their Hall coefficient, in our DFT code (4 atoms): 373 s on 32 vCPUs (AMD EPYC 9755)."]}